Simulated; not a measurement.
{"property": "segregation of a dopant, solute or vacancy to a planar fault", "host": "Al", "host_structure": "fcc", "fault": "coherent twin boundary on (1 1 1)", "guest": "La on a site of Al", "series": ["Guests on sites of Al at the coherent twin boundary on (1 1 1) in fcc Al"], "definition": "A segregation energy is that of the cell with the guest at a site, less that with it at the reference, 9.2 Å from the fault's middle. A negative one means that the fault binds the guest.", "method": "r²SCAN in VASP 6.6.1, with plane waves and PAW, in a fixed periodic cell of 192 sites, in which the faults lie 18 Å apart and the guest 9.8 Å from its images. The learned potential PET-MAD, which knows no charge, relaxed 15 starts, with the guest or its neighbours pushed off each site. r²SCAN relaxed every atom, from each ideal site, with no shake to break a start's symmetry. It took the PAW files Al and La, and our own optimiser moved the atoms. Any Bader charges are critic2's, on VASP's grid, and any moments are within the PAW spheres. The plane waves had a cutoff of 350 eV, with Gaussian smearing of 0.2 eV, and energies are taken to zero width. It was relaxed on 4×4×1 k-points, and its energy is on 10×10×2. Each final structure was run with and without spin, on the coarser mesh, and the lower state kept. PBEsol and RPBE repeated the main sites as single points on r²SCAN's structures, at 350 and 350 eV. The structures were scaled by 1.007 for PBEsol and 1.018 for RPBE, which brings the pure host to that functional's own volume. There is no spin–orbit coupling, and no vibration or temperature. Neighbours are listed out to 3.44 Å, or to 1.22 times the nearest one's distance if that is more. The clean fault's and the perfect crystal's values are from smaller cells, with their own meshes and cutoffs.", "known_errors": "No segregation energy has been checked directly. The changes that they imply in an intrinsic fault's energy missed their check against four measured alloys of Cu and Ag, with 5 to 10% of solute: all fell, as measured, but the median error was 75% (8 mJ/m²), and the three of Cu fell too far. Wider or longer cells, or denser k-meshes, moved the energies of ten substitutional solutes in nonmagnetic elemental metals by 0.005 eV (5%) on average, and at most by 0.02. Larger cells weren't tried in compounds. A search with three times the starts and no symmetry changed one of 13 cases drawn at random, none of them an interstitial, by over 0.01 eV. That was Ni in TiN, by 0.06, which can leave its site in several directions. A metal's expansion is an estimate, corrected by the finer mesh's stress and a guessed stiffness, and can differ by 0.05 Å from its relaxed structure's. Any checks and tests that are quoted were made in another program, our DFT code, on like cells. On six nonmagnetic solutes in metals, the two programs' segregation energies differed on average by 0.005 eV (6%) in r²SCAN, and 0.006 (9%) in PBEsol and RPBE.", "doubts": ["Some of these results are doubtful; see the notes after them."], "segregation_energy_on_the_site_nearest_the_fault's_middle_eV": {"r2SCAN": -0.164, "PBEsol": -0.152, "RPBE": -0.159}, "agreement": "The methods agree on the sign. They span 0.012, or 8% of their mean size.", "lowest_site_near_the_fault": {"height_ang": -2.32, "segregation_energy_eV": {"r2SCAN": -0.192, "PBEsol": -0.156, "RPBE": -0.156}}, "sites": [{"height_ang": 0.0, "segregation_energy_eV": {"r2SCAN": -0.164, "PBEsol": -0.152, "RPBE": -0.159}, "r2SCAN": {"without_the_guest": {"stacking": "hexagonal", "neighbours_ang": "6 Al at 2.821, 6 Al at 2.838"}, "neighbours_ang": "6 Al at 2.976, 6 Al at 3.019", "move_off_the_site_ang": 0.0, "bader_charge_e": 0.5, "segregation_on_the_coarser_mesh_eV": -0.23}}, {"height_ang": -2.32, "segregation_energy_eV": {"r2SCAN": -0.192, "PBEsol": -0.156, "RPBE": -0.156}, "r2SCAN": {"without_the_guest": {"stacking": "cubic", "neighbours_ang": "9 Al at 2.820, 3 Al at 2.838"}, "neighbours_ang": "3 Al at 2.970, 6 Al at 2.975, 3 Al at 3.051", "move_off_the_site_ang": 0.11, "bader_charge_e": 0.5, "segregation_on_the_coarser_mesh_eV": -0.309}}, {"height_ang": -4.62, "segregation_energy_eV": {"r2SCAN": 0.055}, "r2SCAN": {"without_the_guest": {"stacking": "cubic", "neighbours_ang": "9 Al at 2.820, 3 Al at 2.824"}, "neighbours_ang": "6 Al at 2.970, 3 Al at 3.003, 3 Al at 3.011", "move_off_the_site_ang": 0.0, "bader_charge_e": 0.5, "segregation_on_the_coarser_mesh_eV": -0.034}}, {"height_ang": -6.93, "segregation_energy_eV": {"r2SCAN": 0.042}, "r2SCAN": {"without_the_guest": {"stacking": "cubic", "neighbours_ang": "12 Al at 2.822"}, "neighbours_ang": "6 Al at 2.969, 6 Al at 3.008", "move_off_the_site_ang": 0.0, "bader_charge_e": 0.5, "segregation_on_the_coarser_mesh_eV": -0.051}}, {"height_ang": -9.24, "role": "the reference", "stands_at_eV": 0.0, "r2SCAN": {"without_the_guest": {"stacking": "cubic", "neighbours_ang": "12 Al at 2.821"}, "neighbours_ang": "6 Al at 2.969, 6 Al at 3.005", "move_off_the_site_ang": 0.0, "bader_charge_e": 0.5}}], "change_in_the_fault's_energy_for_each_percent_of_those_sites_mJ_per_m2": {"about": "It's an estimate for dilute guests spread at random, with no segregation. One part sums the energies on the 5 atomic planes of Al nearest the fault, and is uncertain by about 4.9, from the reference alone. The other is from the clean fault's energies in our DFT code under biaxial strains of ±2%, as each per cent changes the lattice by +0.567%, taken as alike along all axes.", "r2SCAN": -9.8, "its_parts": {"from_the_sites": -10.2, "from_the_lattice": 0.4}}, "relaxation_volume_at_the_reference_from_the_cell's_pressure_r2SCAN_ang3": 27.1, "clean_fault_r2SCAN": {"energy_mJ_per_m2": 64.7, "expansion_along_the_normal_ang": 0.02, "volume_for_each_site_ang3": 15.91}, "perfect_crystal_r2SCAN": {"space_group": "Fm-3m (225)", "unstrained_cell_to_which_the_indices_refer": {"a_ang": 3.989, "b_ang": 3.989, "c_ang": 3.989, "alpha": 90.0, "beta": 90.0, "gamma": 90.0}, "bulk_modulus_at_fixed_shape_and_sites_GPa": 93}, "structures_r2SCAN": {"about": "The atoms are those nearest the guest, in Å from it, with z along the fault's normal.", "cell_ang": [[8.462, -4.885, 0.0], [0.0, 9.771, 0.0], [0.0, 0.0, 36.941]], "at_a_height_of_0.0_ang": ["La 0.000 0.000 0.000", "Al 1.538 2.547 0.000", "Al 2.975 0.059 0.000", "Al -1.437 -2.606 0.000", "Al 1.437 -2.606 0.000", "Al -2.975 0.059 0.000", "Al -1.538 2.547 0.000", "Al -1.477 0.853 -2.491", "Al -1.477 0.853 2.491", "Al 0.000 -1.706 -2.491", "Al 0.000 -1.706 2.491", "Al 1.477 0.853 -2.491", "Al 1.477 0.853 2.491", "Al -2.772 -1.601 -2.315", "Al -2.772 -1.601 2.315", "Al 2.772 -1.601 -2.315", "Al 2.772 -1.601 2.315", "Al 0.000 3.201 -2.315", "Al 0.000 3.201 2.315", "Al -4.185 -2.416 0.000", "Al 0.000 4.832 0.000", "Al 4.185 -2.416 0.000", "Al -2.862 3.276 -2.374", "Al -2.862 3.276 2.374", "Al 1.406 -4.117 -2.374", "Al 1.406 -4.117 2.374", "Al -1.423 -0.821 -4.715", "Al -1.423 -0.821 4.715", "Al 0.000 1.643 -4.715", "Al 0.000 1.643 4.715"], "at_the_reference": ["La 0.000 0.000 0.000", "Al 1.484 2.571 0.000", "Al 2.969 0.000 0.000", "Al -1.484 -2.571 0.000", "Al 1.484 -2.571 0.000", "Al -2.969 0.000 0.000", "Al -1.484 2.571 0.000", "Al 1.479 0.854 -2.472", "Al -1.479 -0.854 2.472", "Al 1.479 -0.854 2.472", "Al 0.000 -1.708 -2.472", "Al 0.000 1.708 2.472", "Al -1.479 0.854 -2.472", "Al 2.785 1.608 2.320", "Al -2.785 -1.608 -2.320", "Al 0.000 -3.216 2.320", "Al 2.785 -1.608 -2.320", "Al -2.785 1.608 2.320", "Al 0.000 3.216 -2.320", "Al 0.000 -4.885 0.000", "Al -4.231 2.443 0.000", "Al 2.852 -3.276 2.355", "Al 1.411 -4.108 -2.355", "Al -1.411 4.108 2.355", "Al -2.852 3.276 -2.355", "Al 1.424 0.822 4.704", "Al -1.424 -0.822 -4.704", "Al 0.000 -1.644 4.704", "Al 1.424 -0.822 -4.704", "Al -1.424 0.822 4.704"]}, "notes_on_the_results": {"doubts": ["The two farthest sites differ by 0.042 eV, or 22% of the largest energy near the fault, so the reference is that uncertain."]}, "run_times": ["r²SCAN relaxation of the perfect crystal, in VASP (1 atoms): 258 s on 16 vCPUs (AMD EPYC).", "r²SCAN relaxation of a fault, with single points of it and of the perfect crystal, in VASP (16 atoms): 1,008 s on 32 vCPUs (AMD EPYC).", "a search of a guest's sites and forms on the learned potential PET-MAD (192 atoms): 62 s on 16 vCPUs (Intel Xeon).", "r²SCAN runs of the wide cell without a guest, in VASP, 2 runs (192 atoms): 2,193 to 6,340 s each on 32 vCPUs (AMD EPYC).", "r²SCAN relaxation and single point of a guest at one site, in VASP, 5 runs (192 atoms): 5,635 to 8,574 s each on 32 vCPUs (AMD EPYC, Intel Xeon).", "PBEsol search for the perfect crystal's volume, in VASP (1 atoms): 50 s on 16 vCPUs (AMD EPYC).", "PBEsol single points on r²SCAN's structures, in VASP, 3 runs (192 atoms): 2,190 to 4,601 s each on 32 vCPUs (AMD EPYC).", "RPBE search for the perfect crystal's volume, in VASP (1 atoms): 55 s on 16 vCPUs (AMD EPYC).", "RPBE single points on r²SCAN's structures, in VASP, 3 runs (192 atoms): 2,231 to 3,875 s each on 32 vCPUs (AMD EPYC)."]}